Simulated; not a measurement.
{"formula": "CuBO2", "space_group": "I-42d", "property": "lattice thermal conductivity", "of": {"temperature_K": 600}, "method": {"name": "the phonons' Boltzmann equation with three-phonon, four-phonon and isotope scattering, and wave-like tunnelling between branches, on forces from r²SCAN", "program": "The DFT code, phono3py 4.13 and FourPhonon 1.3, with our own scripts for the force constants", "known_error": "In our test of r²SCAN near 300 K on 7 crystals with such strongly damped phonons, it was typically a factor of 1.4 from the measured value, and mostly too low."}, "notes": ["The crystal is taken as perfectly ordered, and any mixing of its elements on one kind of site, as in a solid solution, would usually lower the conductivity, and greatly if their masses differ widely.", "The conductivity is a mean over directions, for the perfect lattice as it is at 0 K, whether or not that survives to this temperature.", "The force constants were fitted to the forces in 140 randomly displaced supercells, with Born charges found by perturbation theory with r²SCAN.", "The strongest bonds set the cubic forces' share, which says little of a loosely held atom.", "The carriers' medians are weighted by the heat that each mode carries, and that of the free path needn't be the product of the other two. These medians follow whichever modes still carry the heat, so more scattering can raise them.", "Branches are counted from the lowest at each wavevector.", "The phonons' mesh has 1,134 wavevectors, and a listed mode's share of the heat is that of all its equivalent wavevectors together. The modes nearest Γ also stand for the longer waves that the mesh misses, so their shares, and those of the lowest frequencies, depend on the mesh. The four-phonon rates are sampled at random, so the lifetime and share of a mode that is scattered mostly that way can be far off.", "Tunnelling between branches is in the conductivity, and is left out of the shares of the heat and of the medians.", "The grains' walls are taken to scatter every phonon. The values by axis within one grain have the bulk crystal's tunnelling.", "Wavevectors q are in the reciprocal axes of the conventional cell.", "The remaining notes are on the crystal's structure and ground state.", "r²SCAN binds monovalent Cu in oxides too weakly against divalent Cu and the metal, by about 0.1 eV for each Cu atom in our test against measurement. So it makes Cu₂O unstable against CuO and Cu, though the real one is stable.", "r²SCAN puts Cu's and Ag's filled d levels too high, so such a compound's gap is typically 0.8 to 1.5 eV too narrow, and can close."], "caution": "Some of these results are doubtful; see the notes after them.", "values": {"conductivity_W_per_m_K": 3.1, "conductivity_by_axis_W_per_m_K": {"a": 2.9, "b": 2.9, "c": 3.6}, "isotopically_pure_conductivity_W_per_m_K": 3.1, "conductivity_in_100_nm_grains_W_per_m_K": 3.0, "conductivity_by_axis_within_one_100_nm_grain_W_per_m_K": {"a": 2.8, "b": 2.8, "c": 3.4}, "frequency_below_which_heat_is_carried_in_100_nm_grains_cm-1": {"50%": 319, "90%": 749}, "percent_of_heat_by_the_lowest_three_branches_in_100_nm_grains": 31, "lattice_thermal_diffusivity_mm2_per_s": 0.7, "isochoric_heat_capacity_MJ_per_m3_K": 4.45, "heat_carriers": {"median_free_path_nm": 0.91, "median_speed_km_per_s": 3.2, "median_lifetime_ps": 0.27, "percent_of_heat_capacity_that_carries_half_the_heat": 8.0}, "frequency_below_which_heat_is_carried_cm-1": {"50%": 305, "90%": 740}, "percent_of_heat_by_frequency_cm-1": {"0 to 100": 33, "100 to 200": 4, "200 to 300": 12, "300 to 400": 12, "400 to 500": 9, "500 to 600": 9, "600 to 700": 8, "700 to 800": 6, "800 to 900": 2, "over 900": 4}, "percent_of_heat_by_branch": {"1": 11, "2": 13, "3": 9, "4": 1, "5": 1, "6": 2, "7 to 24": 63}, "modes_that_carry_the_most_heat": [{"branch": 3, "at": "q = (1/9, 0, 0)", "equivalent_wavevectors": 4, "frequency_cm-1": 65, "speed_km_per_s": 6.9, "lifetime_ps": 2.8, "percent_of_heat": 2.9}, {"branch": 2, "at": "q = (1/9, 0, 0)", "equivalent_wavevectors": 4, "frequency_cm-1": 35, "speed_km_per_s": 4.2, "lifetime_ps": 6.2, "percent_of_heat": 2.3}, {"branch": 1, "at": "q = (1/9, 0, 1/7)", "equivalent_wavevectors": 8, "frequency_cm-1": 39, "speed_km_per_s": 3.2, "lifetime_ps": 6.6, "percent_of_heat": 2.3}, {"branch": 3, "at": "q = (0, 0, 1/7)", "equivalent_wavevectors": 2, "frequency_cm-1": 51, "speed_km_per_s": 6.8, "lifetime_ps": 5.8, "percent_of_heat": 2.1}, {"branch": 2, "at": "q = (1/9, 0, 1/7)", "equivalent_wavevectors": 8, "frequency_cm-1": 41, "speed_km_per_s": 3.5, "lifetime_ps": 4.0, "percent_of_heat": 1.6}, {"branch": 3, "at": "q = (1/9, 0, 1/7)", "equivalent_wavevectors": 8, "frequency_cm-1": 75, "speed_km_per_s": 5.3, "lifetime_ps": 1.6, "percent_of_heat": 1.6}, {"branch": 1, "at": "q = (1/9, 1/9, 1/7)", "equivalent_wavevectors": 8, "frequency_cm-1": 47, "speed_km_per_s": 2.9, "lifetime_ps": 5.5, "percent_of_heat": 1.4}, {"branch": 3, "at": "q = (1/9, 1/9, 0)", "equivalent_wavevectors": 4, "frequency_cm-1": 91, "speed_km_per_s": 6.4, "lifetime_ps": 1.7, "percent_of_heat": 1.2}], "heat_capacity_weighted_anharmonic_linewidth_percent_of_frequency": 7.9, "that_linewidth_without_four_phonon_scattering_percent": 5.1, "cubic_forces_at_classical_thermal_displacements_percent_of_harmonic": 19, "four_phonon_percent_of_heat_carrying_phonons_scattering": 31, "tunnelling_percent_of_conductivity": 31}, "structure": {"cell": {"a": 4.326, "c": 6.856}, "sites": [["Cu", "4a", 0, 0, 0], ["B", "4b", 0, 0, 0.5], ["O", "8d", 0.3694, 0.25, 0.125]], "relaxed_in": "r²SCAN", "starting_structure": "a guess, made by putting other elements into a known structure and scaling its cell"}, "ground_state": {"method": "r²SCAN", "program": "dft", "energy_above_hull_meV_per_atom": 232, "magnetic_order": "none"}, "notes_on_the_results": {"notes": ["The conductivity would be 60% higher without four-phonon scattering, and unchanged in the relaxation-time approximation.", "Our own correction for the longest sound waves, which phono3py's mesh samples poorly, gives 5% of the conductivity.", "Tunnelling isn't calculated again for the mean values without four-phonon scattering, with one isotope of each element and in grains, but is held at 0.98 W/(m K).", "By the fitted force constants, the lowest optical mode at Γ is 109 cm⁻¹, moving the atoms mostly perpendicular to c, with 91% of its kinetic energy on Cu; and the lowest mode of the waves that double the cell, at q = (1/2, 0, 1/2), is 88 cm⁻¹, moving the atoms mostly along c, with 97% of its kinetic energy on Cu.", "At 600 K its phonons are strongly damped. Heat then also shifts their frequencies, which is left out, and can change the value by a third or more.", "A separate calculation of its harmonic spectrum, by frozen waves, found no imaginary mode at its own wavevectors."]}, "run_times": {"this_property": ["Drawing of randomly displaced supercells: 1 s on 4 vCPUs (AMD EPYC).", "r²SCAN single point, 110 runs: from 10 s (24 atoms, 32 k-points) to 30 s (40 atoms, 16 k-points) on 4 vCPUs (AMD EPYC), summing to 32 min.", "r²SCAN single point, 34 runs: from 8 s (24 atoms, 75 k-points) to 18 s (40 atoms, 60 k-points) on 16 vCPUs (AMD EPYC), summing to 6.0 min.", "r²SCAN DFPT permittivity and Born charges with their ground state (8 atoms, 7×7×7 k-mesh, further k-points of its own for the field's response): 13 s on 16 vCPUs (AMD EPYC).", "phono3py and FourPhonon, phonon Boltzmann transport with three-phonon scattering and randomly sampled four-phonon processes, after a fit of force constants to given forces (8 atoms, 1,134 three-phonon q-points): 3.3 min on 16 vCPUs (AMD EPYC).", "Together these used 4.7 vCPU-hours."]}}